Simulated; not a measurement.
{"formula": "InGaP2", "space_group": "I-42d", "property": "point defect", "of": {"defect": "interstitial P"}, "method": {"name": "HSE06 supercell at one k-point, with the atoms held where r²SCAN left them after a search in PBEsol, and corrected for its size", "program": "VASP 6.6.1, with our DFT code for the band gap and the permittivities, and pydefect 0.10.1 for the correction", "known_error": "This sort of defect wasn't checked systematically, but donors' levels deeper than 0.1 eV were 0.3 eV from measured ones on average, and anion vacancies' 0.5 eV."}, "notes": ["Charges from +1 to −3 were calculated, in a supercell of 48 atoms whose images lie 10.6 Å apart. There, at one mean-value k-point, away from Γ, VASP relaxed 17 defect structures with PBEsol, and then, with r²SCAN, the best at each charge that the defect held. A relaxation stops, often at its first step in the second functional, once it is predicted to gain under 4 meV more in the first or 8 meV in the second, and that gain is counted. One that runs out of steps may have up to 50 meV left. The size correction (after Kumagai and Oba) uses a static permittivity of 12.1 to 12.2 by axis.", "Each charge's spin was chosen in PBEsol, at a k-point that splits degenerate levels, so a higher one may be the true one. Only its likeliest places were calculated, so a lower one may have been missed. Only the nearest neighbours are listed, so longer bonds may be left out.", "The remaining notes are on the crystal's structure and ground state.", "The gap in r²SCAN is typically 20 to 30% too narrow, by our tests."], "caution": "Some of these results are doubtful; see the notes after them.", "structure": {"cell": {"a": 5.69, "c": 11.279}, "sites": [["In", "4a", 0, 0, 0], ["Ga", "4b", 0, 0, 0.5], ["P", "8d", 0.2771, 0.25, 0.125]], "relaxed_in": "r²SCAN", "starting_structure": "a calculated one from the Alexandria database"}, "values": {"host_band_gap_eV": 1.97, "stable_charges": [1, 0, -1], "transition_levels": [{"charges": "+1/0", "above_valence_band_eV": 1.11, "below_conduction_band_eV": 0.85}, {"charges": "0/-1", "above_valence_band_eV": 1.33, "below_conduction_band_eV": 0.64}]}, "ground_state": {"method": "r²SCAN", "program": "our DFT code", "energy_above_hull_meV_per_atom": 12, "magnetic_order": "none"}, "notes_on_the_results": {"notes": ["VASP then ran HSE06 on three of the defect's structures and on the perfect cell, with the atoms held. Those are the states that were stable in r²SCAN or might become so, and the hybrid hasn't tested any other charge. The valence-band top is the perfect cell's highest level, moved by r²SCAN's step from its k-point to the true top, and the gap of 2.0 eV is HSE06's by our DFT code.", "As the Fermi level rises through the gap, the defect's charge goes from +1 to 0, then −1. (+1/0) lies 1.11 eV above the valence-band top and 0.85 eV below the conduction-band bottom. (0/−1) lies 1.33 eV above the valence-band top and 0.64 eV below the conduction-band bottom.", "Counting from the valence-band top, the study from r²SCAN's energies, in the same gap, has (+1/0) at 0.99 eV; (0/−1) at 1.28 eV.", "At a charge of −1, it has 1 P at 2.17 Å, 1 Ga at 2.23 Å and 1 In at 2.59 Å, and one P atom has moved 1.0 Å away from it. At a charge of 0, with one unpaired electron and 50% of the atoms' spin on one P, it has 1 P at 2.11 Å and 1 Ga at 2.25 Å, and one P atom has moved 0.9 Å away from it. At a charge of +1, it has 2 P at 2.20 Å and 1 In at 2.42 Å, and one In atom has moved 1.1 Å away from it.", "The charge 0 is stable by only 0.11 eV, which is within this method's error, so it may not be stable at all.", "The remaining notes are on the crystal's structure and ground state.", "Learned potentials relaxed some other structures of this formula and put them higher, and DFT didn't calculate them, so one may still be lower."]}, "run_times": {"this_property": ["Our DFT code, r²SCAN single point (8 atoms, 75 k-points): 7 s on 4 vCPUs (AMD EPYC).", "Our DFT code, HSE06 single point with band energies (8 atoms, 75 k-points, bands at 3 k-points): 41 s on 16 vCPUs (Intel Xeon).", "Our DFT code, r²SCAN single point with band energies (8 atoms, 5×5×5 k-mesh, bands at 4 k-points): 5 s on 4 vCPUs (AMD EPYC).", "Our DFT code, r²SCAN DFPT Γ-point phonons, permittivity and Born charges with their ground state (8 atoms, 75 k-points, 8×8×8 k-mesh for the density and further k-points of its own for the field's response): 34 s on 16 vCPUs (AMD EPYC).", "pydefect, finite-size charge corrections, 20 runs: 2 to 3 s each on 4 vCPUs, summing to 42 s.", "Its runs, timed or not, include those on the perfect crystal, and the semilocal search for the defect's structures."]}}